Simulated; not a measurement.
{"formula": "ZnSe", "space_group": "P6_3mc", "property": "point defect", "of": {"defect": "interstitial H"}, "method": {"name": "r²SCAN supercell at one k-point, searched from several starting structures in PBEsol, corrected for its size, and set against HSE06's band edges", "program": "VASP 6.6.1, with our DFT code for the band edges and the permittivity, and pydefect 0.10.1 for the correction", "known_error": "Hydrogen's levels were 0.07 eV from measured ones on average in eight semiconductors; formation energies were 0.5 eV off for Schottky and Frenkel pairs, nearly all in halides, and a like calculation of neutral oxygen vacancies was 0.8 eV off."}, "notes": ["Charges from +1 to −1 were calculated, in a supercell of 48 atoms whose images lie 10.4 Å apart. There, at one mean-value k-point, away from Γ, VASP relaxed eleven defect structures with PBEsol, and then, with r²SCAN, the best at each charge that the defect held. A relaxation stops, often at its first step in the second functional, once it is predicted to gain under 4 meV more in the first or 8 meV in the second, and that gain is counted. One that runs out of steps may have up to 50 meV left. The size correction (after Kumagai and Oba) uses a static permittivity of 9.1 to 9.6 by axis.", "H₂ is taken as no richer than at 1000 K and 1 bar, and all else is at 0 K.", "The remaining notes are on the crystal's structure and ground state.", "The gap in r²SCAN is typically 20 to 30% too narrow, by our tests."], "caution": "Some of these results are doubtful; see the notes after them.", "values": {"host_band_gap_eV": 2.46, "stable_charges": [1, -1], "transition_levels": [{"charges": "+1/-1", "above_valence_band_eV": 1.54, "below_conduction_band_eV": 0.91}], "formation_energy_with_fermi_level_at_valence_band_top_eV": {"+1": 0.89, "-1": 3.98}, "formation_energy_with_fermi_level_in_mid_gap_eV": 2.12, "growth_for_these_energies": {"favours_the_defect": "most", "chemical_potentials_from_elements_at_0_K_eV": {"H": -0.71}, "in_equilibrium_with": ["H₂ gas at 1000 K and 1 bar"]}}, "structure": {"cell": {"a": 4, "c": 6.57}, "sites": [["Zn", "2b", "1/3", "2/3", 0], ["Se", "2b", "1/3", "2/3", 0.374]], "relaxed_in": "r²SCAN", "starting_structure": "a measured one from the Crystallography Open Database"}, "ground_state": {"method": "r²SCAN", "program": "our DFT code", "energy_above_hull_meV_per_atom": 0, "magnetic_order": "none"}, "notes_on_the_results": {"notes": ["Aligned by the mean electrostatic potential, HSE06's valence-band top lies 0.33 eV below r²SCAN's, and its conduction-band bottom 0.21 eV above r²SCAN's, whose gap is 1.92 eV with the supercell's settings. Unless it is said below, a deep level stays put while those edges move, so its depth changes by that edge's shift.", "The level (+1/−1) takes more than one electron at once (negative U), and there the charge 0 lies 0.35 eV higher with its electron self-trapped (and its self-interaction taken out).", "At a charge of +1, it has 1 Se at 1.49 Å, and one Zn atom has moved 0.7 Å away from it. At a charge of −1, it has 2 Zn at 1.72 Å.", "The following capture's numbers are only for information, and aren't settled, since one of its two states is never stable. At a charge of 0 the defect can capture a hole from the valence-band top, which frees 1.89 eV. The atoms then move, by 4.1 amu^½ Å in mass-weighted distance, and give 0.91 eV to phonons, so the emission peaks at 0.98 eV. Of that relaxation, 0.08 eV is the correction for the cell's size, mostly for the ions' polarisation beyond it. The motion and its forces are only those within the cell. By the forces that set off that motion, the phonons' mean energy is 139 meV, and so the Huang–Rhys factor is 6.6. That makes the band 0.84 eV wide at half its height in the cold, and 0.84 eV at 300 K. The two states' parabolas cross 0.26 eV up, which is the classical barrier to capture without light. Any error in HSE06's gap passes into these energies. This capture is at the level (+1/0), 1.89 eV above the valence-band top and 0.57 eV below the conduction-band bottom. That isn't among the levels above, since the state at a charge of 0 misses being stable by 0.35 eV where it comes nearest. In that state the electron traps itself. 37% of its orbital is on one Se, with 20% on one Zn and 13% on one H nearby. The Se's bond to H, of 1.49 Å, lengthens by 0.30 Å, and its 3 bonds to Zn, of 2.52 Å, shorten by 0.09 Å. The Se moves 0.25 Å relative to those neighbours.", "With the Fermi level at the valence-band top, the formation energy is 2.78 eV at a charge of 0. By these runs that charge is never stable.", "Only the nearest neighbours are listed, so longer bonds may be left out. HSE06 often makes so wide a gap too narrow, by a few tenths of an eV or, in the widest, by over 2 eV, so levels may lie further from one edge or both than is given, and one just inside the true gap may be missed. The edges' error also passes into the formation energies of charged states, and of those with a shallow or localised carrier.", "Another form of this crystal is 4 meV per atom lower, so this one may be unstable to a distortion that this supercell can't hold."]}, "run_times": {"this_property": ["Our DFT code, r²SCAN single point (4 atoms, 144 k-points): 6 s on 4 vCPUs (AMD EPYC).", "Our DFT code, HSE06 single point (4 atoms, 144 k-points): 9 s on 16 vCPUs (AMD EPYC).", "Our DFT code, r²SCAN single point with band energies (4 atoms, 245 k-points, bands at 4 k-points): 7 s on 4 vCPUs (AMD EPYC).", "Our DFT code, r²SCAN DFPT Γ-point phonons, permittivity and Born charges with their ground state (4 atoms, 196 k-points, further k-points of its own for the field's response): 37 s on 4 vCPUs (AMD EPYC).", "pydefect, finite-size charge corrections, 15 runs: 2 to 3 s each on 4 vCPUs, summing to 34 s.", "Its runs, timed or not, include those on the perfect crystal, and any on an element, but not those behind its hull of competing phases."]}}